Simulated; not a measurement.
{"formula": "Zr2Pd2GaBi", "space_group": "I-42d", "property": "refractive index and optical absorption", "method": {"name": "r²SCAN by independent particles, moved to HSE06's gap, without excitons, local fields, phonons or spin–orbit coupling", "program": "dft", "known_error": "In our tests on 54 crystals with direct gaps over 1.2 eV, it missed the refractive index measured below the gap by 3% on average, while Abbe numbers were about a quarter too high, and absorption near the edge was often only half the measured."}, "notes": ["If p, d or f levels of Bi form a band edge, spin–orbit coupling mixes them, which can brighten a weak or forbidden transition, though not one that parity forbids.", "The onsets share the error of HSE06's gap. In our tests on nine compounds of Pd, Pt or Ir without moments, none an oxide, fluoride or chloride, HSE06 missed the measured gap by 0.3 eV on average, either way.", "The remaining notes are on the crystal's structure and ground state.", "The ground state's two gaps alone don't show whether spin–orbit coupling has inverted the bands.", "Without spin–orbit coupling, the gap in r²SCAN of a compound of Pb, Bi or Po can be far wider than the real one, as it is in PbTe and Bi₂Te₃."], "caution": "Some of these results are doubtful; see the notes after them.", "values": {"refractive_index_at_long_wavelengths": 4.47, "electronic_permittivity": 20.0, "refractive_index_at_589_nm": 5.33, "refractive_index_at_589_nm_by_polarisation": {"across c": 5.13, "along c": 5.71}, "birefringence_at_long_wavelengths": 0.023, "birefringence_at_589_nm": 0.574, "abbe_number": null, "onset_of_direct_absorption_at_1_per_μm_eV": 1.0, "onset_above_band_gap_eV": 0.35, "onset_of_direct_absorption_at_10_per_μm_eV": 1.45, "direct_absorption_at_589_nm_per_μm": 45, "efficiency_of_an_ideal_solar_cell_0.5_μm_thick_by_direct_absorption_percent": 16.5}, "structure": {"cell": {"a": 6.332, "c": 12.609}, "sites": [["Zr", "8c", 0, 0, 0.2434], ["Pd", "8d", 0.237, 0.25, 0.125], ["Ga", "4a", 0, 0, 0], ["Bi", "4b", 0, 0, 0.5]], "relaxed_in": "r²SCAN", "starting_structure": "a calculated one from the Open Quantum Materials Database"}, "ground_state": {"method": "r²SCAN", "program": "dft", "energy_above_hull_meV_per_atom": 0, "magnetic_order": "none"}, "notes_on_the_results": {"notes": ["Every transition is moved up by 0.09 eV, which makes the least direct gap 0.65 eV, as in HSE06. That is also its band gap.", "The transition across r²SCAN's least direct gap, at Γ, is forbidden or nearly so: its Kane energy 2|p|²/m is under 0.01 eV. The first transition at that point whose mean Kane energy is 1 eV or more lies 1.27 eV higher.", "Direct absorption that is under 1 per μm, but can still matter in a thick piece, begins at the least direct gap of 0.65 eV.", "The polarisations' onsets lie close together: their spread, from where one reaches 1 per μm to where all do, is 0.08 eV.", "Up to 8 eV, the mean ε₂, smoothed, has a peak of 27 at 2.3 eV.", "Light of 589 nm lies above the direct gap, so the index there is the real part of a complex one, which we haven't tested and which can change fast with the wavelength. The mean index doesn't rise from 656 nm to 486, where it is 5.32 and 4.40, so it has no Abbe number.", "Sunlight (AM1.5G) offers 61.1 mA/cm² above the band gap of 0.65 eV, of which a film 500 nm thick on a mirror, with no reflection at its front, absorbs 48.3. With only the radiative loss of a perfect absorber with that gap, a film's efficiency would be 16.5%.", "Spin–orbit coupling may invert these bands, which would make this spectrum's edge false."]}, "run_times": {"this_property": ["HSE06 single point with band energies (12 atoms, 75 k-points, bands at 1 k-point): 3.6 min on 16 vCPUs (AMD EPYC).", "r²SCAN single point with independent-particle optics, 2 runs (12 atoms, 147 k-points): 47 s (1 k-point for the optics, 58 empty bands) and 14 min (89 empty bands) on 4 vCPUs (Intel Xeon).", "Together these used 2.0 vCPU-hours."]}}